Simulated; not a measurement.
{"formula": "Sc6FeGa2", "space_group": "P-62m", "property": "magnetic ordering temperature, exchange couplings and magnons", "method": {"name": "r²SCAN linear response, with a classical Monte Carlo", "program": "The DFT code and UppASD 6.0.2"}, "notes": ["The spins are turned slightly, with all the electrons free to relax, and the energy is mapped on E = −Σ J e·e over pairs of unit vectors, so a positive J favours parallel spins.", "The Curie–Weiss temperature is much rougher than an ordering temperature, and can have the wrong sign where couplings compete.", "A coupling's neighbours are the number of such pairs that an atom of its first site has, on average.", "An element's sites are numbered as they come in the structure.", "The remaining notes are on the crystal's structure and ground state.", "r²SCAN puts the magnetic metals Cr, Fe and Co too low in energy beside many of their compounds, so one that has been made can seem unstable, most of all where that element is among its competing phases.", "r²SCAN can give a metal moments that are too large, or that the real one lacks, and can choose the wrong order."], "caution": "Some of these results are doubtful; see the notes after them.", "structure": {"cell": {"a": 7.707, "c": 3.607}, "sites": [["Sc", "3f", 0.4027, 0, 0], ["Sc", "3g", 0.7542, 0, 0.5], ["Fe", "1a", 0, 0, 0], ["Ga", "2d", "1/3", "2/3", 0.5]], "relaxed_in": "r²SCAN", "starting_structure": "a calculated one from the Alexandria database"}, "values": {"curie_temperature_K": 488, "mean_field_temperature_K": 697, "curie_weiss_temperature_K": 697, "model_keeps_the_order": true, "magnon_bandwidth_meV": 281, "mean_spins_by_hirshfeld_partitioning_μB": {"Fe": 2.04}, "chief_couplings": [{"pair": "Fe–Fe", "distance_Å": 3.61, "neighbours": 2, "J_meV": 53.3}, {"pair": "Fe–Fe", "distance_Å": 7.21, "neighbours": 2, "J_meV": 6.9}, {"pair": "Fe–Fe", "distance_Å": 7.71, "neighbours": 6, "J_meV": 4.8}, {"pair": "Fe–Fe", "distance_Å": 8.51, "neighbours": 12, "J_meV": 1.4}, {"pair": "Fe–Fe", "distance_Å": 10.82, "neighbours": 2, "J_meV": 3.3}]}, "ground_state": {"method": "r²SCAN", "program": "dft", "energy_above_hull_meV_per_atom": 40, "magnetic_order": "ferrimagnetic"}, "notes_on_the_results": {"notes": ["In this calculation it is a metal. The moments on Sc1 (0.45 μB) and Sc2 (0.49 μB) count as induced, and not as spins. Induced moments are by Hirshfeld's partitioning. The spins of Fe are given the atoms' own moments, by Hirshfeld's partitioning, since the DFT code's figure for the moment that turns with each is much smaller, or of the other sign. The magnons depend on that choice, and are rough.", "All of one atom's couplings add up to: Fe +180 meV. The model fades them out between 12 and 24 Å, and each sum is of the faded ones, though the chief couplings are given whole.", "In the model this order is stable against every small turn, so no spiral, canting or other order lies lower.", "The magnons are from linear spin-wave theory without anisotropy, and the stiffness D of ħω = Dq² is 2780 meV Å², the geometric mean of three principal values that run from 2300 to 4100. That is an exchange stiffness A of 5.0 pJ/m. The stiffness is for the crystal's own net moment, which is 0.41 times the sum of the model's spins. With the two so far apart, neither stiffness is given as a value. The higher magnons would be broadened by the electrons' spin flips.", "The response is on a k-mesh of 686 points, with a smearing of 0.1 eV.", "A metal's distant couplings converge slowly. In our test on 142 metals of up to 16 atoms, by the force theorem, a k-mesh 1.5 times as fine, with the couplings faded out by 36 Å, changed the mean-field temperature by a median 1%. It changed those stiffnesses and magnon speeds that we would give as values by a median 3%, and one in ten by over 14%, and it reversed the order's stability against small turns in 9 of the metals."]}, "run_times": {"this_property": ["r²SCAN single point (9 atoms, 128 k-points, spin-polarised, light settings): 15 s on 4 vCPUs (AMD EPYC).", "r²SCAN single point with exchange couplings (9 atoms, 686 k-points, spin-polarised): 10 min on 16 vCPUs (Intel Xeon).", "UppASD, classical Heisenberg Monte Carlo temperature scan with the model's ground state and spin waves (1 spin and 162 couplings per cell, supercells of some thousands of spins): 2.2 min on 2 vCPUs (AMD EPYC).", "Together these used 2.8 vCPU-hours."]}}